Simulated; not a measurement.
{"formula": "PtAgAu", "space_group": "C2/m", "property": "optical response and colour of a metal", "method": {"name": "r²SCAN", "program": "dft", "known_error": "In our tests on 21 metals, its reflectance near 633 nm missed the measured one by 4 percentage points in the median, but by 19 to 28 in copper, TiN and AuAl₂, and in an earlier test by 38 in VN."}, "notes": ["The spectrum is that of independent particles, without local fields or spin–orbit coupling. The free electrons' damping isn't calculated, but taken as 0.1 eV. The transitions between bands are smeared by 0.1 eV, and their lifetimes, which would smooth peaks and dips, are left out.", "A reflectance is a flat surface's at normal incidence, and the colour is that of its mirror reflection in daylight. They and ε are means over polarisations. The film is free-standing and has that mean ε, and the sunlight is AM1.5G. The sphere is far smaller than the wavelength, and a value for a range is a mean over photon energy.", "r²SCAN puts the filled d bands of Ag and Au too high, so any transitions from them begin too low, in a true metal by some tenths of an eV.", "The lowest plasmon is taken as the first energy at which ε₁ rises through zero with an ε₂ under 2, or under 5 if that zero is sharp. The strongest peak of energy loss can lie far higher. Over 8 eV ε₁ often grazes zero, so the plasmon can be many eV wide, and another zero could have counted. Its energy hasn't been tested against measurement."], "values": {"unscreened_plasma_energy_of_free_electrons_eV": 5.68, "least_unscreened_plasma_energy_over_polarisations_eV": 5.09, "polarisation_of_plasmon_and_onset": "in the direction in which the crystal conducts best", "lowest_plasmon_eV": 22.92, "interband_onset_eV": null, "reflectance_percent": {"450 nm": 57, "550 nm": 62, "633 nm": 63, "650 nm": 63}, "permittivity_at_633_nm": {"ε1": -7.4, "ε2": 24}, "interband_ε2": {"0.5 eV": 48, "0.75 eV": 40, "1 eV": 29, "1.25 eV": 22, "1.5 eV": 21, "2 eV": 22, "3 eV": 11, "5 eV": 4.9}, "plasmonic_quality_−ε1/ε2_at_633_nm": 0.31, "colour_CIELAB": {"L*": 83, "a*": -1, "b*": 4, "C*": 4}, "sunlight_absorbed_by_an_opaque_piece_percent": 35, "daylight_through_a_10_nm_film_percent": 22, "width_of_hyperbolic_range_eV": 0.0, "absorption_of_a_small_sphere_in_water_um2_per_um3": {"400 to 700 nm": 17, "700 to 1350 nm": 5.2}, "mean_interband_ε2_from_800_to_2500_nm": 31}, "structure": {"cell": {"a": 8.814, "b": 4.07, "c": 5.785, "beta": 106.51}, "sites": [["Pt", "4i", 0.1647, 0, 0.0764], ["Ag", "4i", 0.1686, 0, 0.5827], ["Au", "4i", 0.4973, 0, 0.2466]], "relaxed_in": "r²SCAN", "starting_structure": "a calculated one from the Alexandria database"}, "ground_state": {"method": "r²SCAN", "program": "dft", "energy_above_hull_meV_per_atom": 42, "magnetic_order": "none"}, "notes_on_the_results": {"notes": ["The free electrons' plasma energy is 5.68 eV (6.2 at 28° from c, 5.7 along b and 5.1 at 11° from a). The plasmon is given for light polarised in the direction in which the crystal conducts best. That polarisation's ε₁ first rises through zero at 5.63 eV, but with an ε₂ of 4.6 that is too damped to count as a plasmon. With such a loss a zero counts only if its width is under a fifth of its energy, and this one's width is more than that energy. The lowest zero that is sharp, or has little loss, is the plasmon at 22.92 eV.", "Up to 8 eV, the mean ε₂ of the transitions between bands has a local peak of 26 at 1.8 eV. For light polarised in the direction in which the crystal conducts best, the ε₂ of the transitions between bands is already over 1 at 0.3 eV, the lowest energy that is looked at, so no onset is given. A clear window, in which it stays under 1 just above the plasmon, is looked for only where the plasmon lies under 5 eV.", "At 633 nm, depending on the polarisation, the reflectance runs from 60 to 65%, a contrast of 5 points.", "The absorption of a small sphere of it in water has no strong, clear peak between 0.5 and 5 eV, but rises to 83 μm² per μm³ by 5 eV. The sphere's plasmon needs ε₁ near −3.5 and a small ε₂.", "From 5.36 eV to 5.95 eV, ε₁ is negative for one polarisation and positive for another, and that is the widest of several such stretches. But to count as hyperbolic it has to be larger in size than ε₂ in both, and no such range is 0.05 eV wide. Within that stretch it comes nearest at 5.51 eV, where ε is −0.18 + 4.6i at 6° from a and 0.17 + 4.5i along b."]}, "run_times": {"this_property": ["r²SCAN single point with independent-particle optics (6 atoms, 648 k-points, 324-point k-mesh for the optics, 98 bands, k·p interpolation between the k-points): 67 s on 4 vCPUs (Intel Xeon)."]}}